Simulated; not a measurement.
{"title": "F* + H* → HF(g), at facing atoms of two dimer rows (Ge–F and Ge–H) on Ge(001)-2×1", "sort": "recombinative desorption", "process": "epitaxy on Ge from the vapour, or its doping, pretreatment or contamination", "equation": "F* + H* → HF(g)", "surface": "Ge(001)-2×1: rows of dimers, eight to a cell. It is clean but for the reacting site. The site is facing atoms of two dimer rows (Ge and Ge), of which the first bears F and the second H. In the equation, * marks a group on the surface.", "series": [{"series": "recombinative desorption, as the reaction changes (crystal: Ge; face: (001)-2×1; cover of the other sites: none; site: facing atoms of two dimer rows)", "what_changes": "the reaction", "here": "F* + H* → HF(g), at facing atoms of two dimer rows (Ge–F and Ge–H)"}, {"series": "recombinative desorption, as the crystal changes (reaction: F* + H* → HF(g); face: (001)-2×1; cover of the other sites: none; site: facing atoms of two dimer rows)", "what_changes": "the crystal", "here": "Ge, at facing atoms of two dimer rows (Ge–F and Ge–H)"}, {"series": "recombinative desorption, as the site changes (reaction: F* + H* → HF(g); crystal: Ge; face: (001)-2×1; cover of the other sites: none)", "what_changes": "the site", "here": "at facing atoms of two dimer rows (Ge–F and Ge–H)"}, {"series": "recombinative desorption, as the cover of the other sites changes (reaction: F* + H* → HF(g); crystal: Ge; face: (001)-2×1; at facing atoms of two dimer rows (Ge–F and Ge–H))", "what_changes": "the cover of the other sites", "here": "none"}, {"series": "recombinative desorption, as the site's atoms change (reaction: F* + H* → HF(g); crystal: Ge; face: (001)-2×1; cover of the other sites: none; site: facing atoms of two dimer rows)", "what_changes": "the site's atoms", "here": "at facing atoms of two dimer rows (Ge–F and Ge–H)"}], "method": {"slab": "The slab has 7 atomic layers, and was built at the bulk's r²SCAN+rVV10 lattice constants. Its lowest two layers are held, as is the underside's ending of H. The top's reconstruction and cover were chosen, and weren't tested against others. For this record DFT relaxed all but the 64 held atoms of the slab's 146 (Ge₁₁₂H₃₃F), in a periodic cell of 16.00 by 16.00 Å at 90° (2.56 nm²) that is 22.5 Å high.", "dft": "Plane-wave PAW DFT in our DFT code, with a cutoff of 570 eV (around which the plane waves fade out), the single k-point (0.25, 0.25), Gaussian smearing of 0.02 eV and a dipole correction. Each gas is one molecule in a box, at the same cutoff. Structures were converged on r²SCAN+rVV10's own forces, to 0.03 eV/Å unless a doubt says otherwise, by our optimiser, in which a learned potential only chooses the next point. Each energy is then a single point with a search for lower electronic states, magnetic ones included. The values in HSE06-D3(BJ), rev-vdW-DF2 and RPBE are such single points on r²SCAN+rVV10's structures, and not those methods' own minima or saddles. RPBE has no dispersion term, so can put a state that dispersion binds, as it does a large adsorbed molecule, far too high.", "search": "Paths were searched with the potential PET-MAD (PET-MAD-S 1.6, learned from r²SCAN without spin), with D3(BJ) added. From 1 choice of reacting atoms it relaxed 95 poses with the bonds half made, tried to climb from 1 of them to saddles, and drove the bonds from 10 other starts, and found 11 paths, repeats included. One of the lowest paths was then tried in DFT. Each saddle has a negative curvature in DFT, and was followed down on both sides. A lower path, or another reaction altogether, may exist.", "zero_point_terms": "They are harmonic, from the vibrations of 10 atoms at and around the reacting bonds, with all the others held. Each is for r²SCAN+rVV10's own states, and needn't suit a method whose value is between others."}, "known_errors": ["This sort of step missed our check against measurements. Against 6 measured barriers to the desorption of H₂ from Si, Ge and diamond, and of HCl and HBr from Ge, with zero-point terms added and the lowest of our mechanisms for each, r²SCAN+rVV10 was off by 0.33 eV on average (15% of their mean size), and too high in 4. On the same structures the error was 0.34 eV (15%) in HSE06-D3(BJ), 0.43 eV (19%) in rev-vdW-DF2, 0.49 eV (21%) in RPBE. Of 8 differences over 0.3 eV between those cases, r²SCAN+rVV10 had the right sign in 8, and was off by 0.63 eV (39%) on average. Most of the references rest on desorption peaks with an assumed prefactor, and are uncertain by about 15%. The largest misses, on diamond, are each for one mechanism. ", "In 94 random steps of this kind, a second search with two to four times the tries found a path more than 0.1 eV lower, or one with no barrier, in 6, where barriers averaged 1.0 eV. Six slower ones hadn't ended, and neither search can find a mechanism that wasn't among its routes.", "On our structures, mostly of non-metals, VASP's single points repeated 133 of r²SCAN+rVV10's barriers to 0.008 eV on average (1% of their mean size), and 159 reaction energies to 0.012 eV (1%). A finer k-mesh moved such values by under 0.01 eV on average (under 1%), and by 0.17 eV at most.", "Energies are electronic ones, extrapolated to no smearing, with no zero-point, thermal or entropy terms and no spin–orbit coupling. They hold for this slab and coverage, and the slab's size wasn't varied for this case."], "reacting_bonds": {"site_and_mechanism": "the two groups join and leave", "bonds_to_form": ["F145–H146"], "bonds_to_break": ["Ge10–H146"], "bonds_free_to_break_or_stay": ["Ge11–F145"]}, "outcome": "One saddle was found on the path.", "values": [{"quantity": "barrier", "definition": "The energy of the saddle less that of the surface before the step.", "eV": {"r²SCAN+rVV10": 1.79, "HSE06-D3(BJ)": 1.82, "rev-vdW-DF2": 1.44, "RPBE": 1.52}, "agreement": "The slab's 3 methods with dispersion span 0.38 eV, or 21% of r²SCAN+rVV10's value.", "zero_point_term_to_add_eV": {"r²SCAN+rVV10": -0.1}}, {"quantity": "reverse barrier", "definition": "The energy of the saddle less that of the path's end.", "eV": {"r²SCAN+rVV10": 0.79, "HSE06-D3(BJ)": 1.04, "rev-vdW-DF2": 0.72, "RPBE": 0.88}, "agreement": "The slab's 3 methods with dispersion span 0.32 eV, or 41% of r²SCAN+rVV10's value.", "zero_point_term_to_add_eV": {"r²SCAN+rVV10": -0.13}}, {"quantity": "reaction energy", "definition": "The energy of the products apart less that of the surface before the step. It's negative where the step releases energy. The surface after is the lowest of 3 relaxed forms.", "eV": {"r²SCAN+rVV10": 1.32, "HSE06-D3(BJ)": 1.08, "rev-vdW-DF2": 0.98, "RPBE": 0.74}, "agreement": "The slab's 3 methods with dispersion agree on the sign, and span 0.34 eV, or 26% of r²SCAN+rVV10's value. RPBE, without dispersion, has the same sign as r²SCAN+rVV10.", "zero_point_term_to_add_eV": {"r²SCAN+rVV10": -0.01}}, {"quantity": "reaction energy before anything leaves", "definition": "The energy of the path's end less that of the surface before the step.", "eV": {"r²SCAN+rVV10": 1.0, "HSE06-D3(BJ)": 0.77, "rev-vdW-DF2": 0.71, "RPBE": 0.64}, "agreement": "The slab's 3 methods with dispersion agree on the sign, and span 0.29 eV, or 29% of r²SCAN+rVV10's value. RPBE, without dispersion, has the same sign as r²SCAN+rVV10.", "zero_point_term_to_add_eV": {"r²SCAN+rVV10": 0.03}}, {"quantity": "desorption energy of what leaves", "definition": "The energy of the products apart less that of the path's end. It includes the surface's relaxation afterwards, and no barrier to it was searched for.", "eV": {"r²SCAN+rVV10": 0.32, "HSE06-D3(BJ)": 0.3, "rev-vdW-DF2": 0.27, "RPBE": 0.1}, "agreement": "The slab's 3 methods with dispersion agree on the sign, and span 0.05 eV, or 16% of r²SCAN+rVV10's value. RPBE, without dispersion, has the same sign as r²SCAN+rVV10.", "zero_point_term_to_add_eV": {"r²SCAN+rVV10": -0.04}}], "rate_constants": {"about": "log₁₀ of rates in s⁻¹ over one saddle at one site, by harmonic transition-state theory. Each takes its method's energies, and r²SCAN+rVV10's quantum vibrations of the atoms that the zero-point terms cover, with those under 50 cm⁻¹ raised to that. The spread is that of the methods with dispersion. It isn't the whole error, since tunnelling, other paths, anharmonic motion and the other atoms' entropy are left out. None is given where a barrier is too low for the theory, or from a molecule that the method binds by under 3kT. They haven't been checked against measurements, and aren't rates of growth or etching.", "tables": [{"of": "From the surface before the step over the saddle.", "rates": [{"celsius": 300, "log10_per_second": {"r²SCAN+rVV10": -1.7, "HSE06-D3(BJ)": -2.0, "rev-vdW-DF2": 1.3, "RPBE": 0.6}, "spread_in_decades": 3.3}, {"celsius": 400, "log10_per_second": {"r²SCAN+rVV10": 0.5, "HSE06-D3(BJ)": 0.3, "rev-vdW-DF2": 3.1, "RPBE": 2.5}, "spread_in_decades": 2.8}, {"celsius": 500, "log10_per_second": {"r²SCAN+rVV10": 2.2, "HSE06-D3(BJ)": 2.0, "rev-vdW-DF2": 4.5, "RPBE": 3.9}, "spread_in_decades": 2.5}]}, {"of": "Backwards from the path's end over the saddle. The molecule can desorb instead, so this doesn't rank gases by how readily they react.", "rates": [{"celsius": 300, "log10_per_second": {"r²SCAN+rVV10": 5.8, "HSE06-D3(BJ)": 3.5, "rev-vdW-DF2": 6.3, "RPBE": null}, "spread_in_decades": 2.8}, {"celsius": 400, "log10_per_second": {"r²SCAN+rVV10": 6.6, "HSE06-D3(BJ)": 4.7, "rev-vdW-DF2": 7.1, "RPBE": null}, "spread_in_decades": 2.4}, {"celsius": 500, "log10_per_second": {"r²SCAN+rVV10": 7.2, "HSE06-D3(BJ)": 5.6, "rev-vdW-DF2": 7.7, "RPBE": null}, "spread_in_decades": 2.1}]}]}, "states": {"about": "All of these are r²SCAN+rVV10's, unless a key names another method. An atom's number is its place in the cell, and a bonded neighbour is any atom within about 1.3 times the sum of the covalent radii, which at a saddle can be a mere contact. Energies count from the surface before the step, with any arriving gas far away. An imaginary wavenumber is from DFT's curvature along a direction that the optimiser's model gave, so its size is a lower limit. Stiff vibrations are the harmonic ones above 1300 cm⁻¹, of the atoms around the reacting bonds alone. Bader's charges are left out where their basins were doubtful, and on a slab with covalent bonds between like atoms, where their signs can mislead. Löwdin's are on another scale, and are too positive by the electrons that their orbitals miss, as their mean shows. A slab's gap and edges are those of the whole thin slab at its k-points, surface states and underside included, so they aren't the material's own. Those points omit Γ, so they can overstate even the slab's gap, and serve only to compare states. Where a molecule has no bound empty level, its LUMO is a state of its box. The dipole is the whole cell's, and is positive where its positive end is on top.", "in_order": [{"state": "the surface before the step", "is": "a minimum", "energy_eV": 0.0, "lengths_Å": {"F145–H146": 4.47, "Ge10–H146": 1.53, "Ge11–F145": 1.77}, "stiff_vibrations_per_cm": [2075], "bonded_neighbours_Å": {"Ge10": "H146 1.53, Ge22 2.45, Ge26 2.45, Ge9 2.50", "Ge11": "F145 1.77, Ge23 2.47, Ge27 2.47, Ge12 2.59", "F145": "Ge11 1.77", "H146": "Ge10 1.53"}, "loewdin_charges_e": {"Ge10": 0.12, "Ge11": 0.55, "F145": -0.5, "H146": 0.0, "mean of all atoms": 0.03}, "gap_eV": {"r²SCAN+rVV10": 0.53, "HSE06-D3(BJ)": 0.85}, "band_edges_from_the_vacuum_eV": {"r²SCAN+rVV10": {"highest_filled": -5.23, "lowest_empty": -4.7}, "HSE06-D3(BJ)": {"highest_filled": -5.32, "lowest_empty": -4.47}}, "dipole_e_Å": -0.31}, {"state": "the path's start", "is": "a minimum", "energy_eV": 0.0, "lengths_Å": {"F145–H146": 4.48, "Ge10–H146": 1.53, "Ge11–F145": 1.77}}, {"state": "the saddle", "is": "a saddle", "energy_eV": 1.79, "lengths_Å": {"F145–H146": 1.3, "Ge10–H146": 1.8, "Ge11–F145": 2.09}, "angles_deg": {"Ge10–H146–F145": 160, "Ge11–F145–H146": 144}, "imaginary_wavenumber_per_cm": 1155, "bonded_neighbours_Å": {"Ge10": "H146 1.80, Ge22 2.46, Ge26 2.46, Ge9 2.62", "Ge11": "F145 2.09, Ge27 2.44, Ge23 2.44, Ge12 2.78", "F145": "Ge11 2.09", "H146": "Ge10 1.80"}, "loewdin_charges_e": {"Ge10": -0.05, "Ge11": 0.39, "F145": -0.46, "H146": 0.24, "mean of all atoms": 0.03}, "gap_eV": {"r²SCAN+rVV10": 0.62, "HSE06-D3(BJ)": 0.95}, "dipole_e_Å": -0.14}, {"state": "the path's end", "is": "a minimum", "energy_eV": 1.0, "lengths_Å": {"F145–H146": 0.94, "Ge10–H146": 2.41, "Ge11–F145": 3.09}, "stiff_vibrations_per_cm": [3605], "bonded_neighbours_Å": {"Ge10": "Ge9 2.51, Ge26 2.52, Ge22 2.52", "Ge11": "Ge27 2.44, Ge23 2.44, Ge12 2.55", "F145": "H146 0.94", "H146": "F145 0.94"}, "loewdin_charges_e": {"Ge10": -0.17, "Ge11": 0.26, "F145": -0.46, "H146": 0.47, "mean of all atoms": 0.03}, "gap_eV": {"r²SCAN+rVV10": 0.72, "HSE06-D3(BJ)": 1.07}, "dipole_e_Å": -0.18}, {"state": "the surface after the step", "is": "a minimum", "bonded_neighbours_Å": {"Ge10": "Ge22 2.53, Ge26 2.53, Ge9 2.53", "Ge11": "Ge27 2.44, Ge23 2.44, Ge12 2.53"}, "loewdin_charges_e": {"Ge10": -0.09, "Ge11": 0.2, "mean of all atoms": 0.03}, "gap_eV": {"r²SCAN+rVV10": 0.72, "HSE06-D3(BJ)": 1.07}, "band_edges_from_the_vacuum_eV": {"r²SCAN+rVV10": {"highest_filled": -5.14, "lowest_empty": -4.41}, "HSE06-D3(BJ)": {"highest_filled": -5.23, "lowest_empty": -4.15}}, "dipole_e_Å": -0.1}, {"state": "the leaving gas", "is": "a molecule of HF", "lengths_Å": {"F145–H146": 0.92}, "stiff_vibrations_per_cm": [4096], "bonded_neighbours_Å": {"F145": "H146 0.92", "H146": "F145 0.92"}, "loewdin_charges_e": {"F145": -0.46, "H146": 0.53, "mean of all atoms": 0.04}, "homo_lumo_gap_eV": {"r²SCAN+rVV10": 9.74, "HSE06-D3(BJ)": 10.74}}]}, "structures": {"about": "Positions in Å of the reacting groups and the atoms that hold them, with the vacuum along +z. The slab is periodic in its plane, so two bonded atoms may be printed a cell apart. The minima and saddles are r²SCAN+rVV10's.", "the path's start": "Ge9 0.76 8.00 14.90; Ge10 3.23 8.00 15.27; Ge11 8.86 8.00 15.31; Ge12 11.40 8.00 15.82; Ge22 3.96 6.00 14.05; Ge23 8.14 5.93 14.16; Ge26 3.96 10.00 14.05; Ge27 8.14 10.07 14.16; F145 8.07 8.00 16.89; H146 3.60 8.00 16.76", "the saddle": "Ge9 1.14 8.00 15.09; Ge10 3.73 8.00 15.43; Ge11 8.44 8.00 15.16; Ge12 11.12 8.00 15.91; Ge22 3.97 6.04 13.98; Ge23 8.05 5.86 14.06; Ge26 3.97 9.97 13.98; Ge27 8.05 10.14 14.06; F145 6.68 8.00 16.27; H146 5.38 8.00 16.17", "the path's end": "Ge9 0.97 8.00 14.92; Ge10 3.36 8.00 15.68; Ge11 8.96 8.00 14.94; Ge12 11.37 8.00 15.77; Ge22 3.91 6.12 14.11; Ge23 8.09 5.87 14.12; Ge26 3.92 9.89 14.11; Ge27 8.09 10.13 14.12; F145 6.48 8.00 16.78; H146 5.54 8.00 16.71"}, "run_times": ["relaxations with the learned potential PET-MAD and D3(BJ) (146 atoms): 76 s on 8 vCPUs (AMD EPYC).", "r²SCAN+rVV10 relaxation in our DFT code, with the learned potential PET-MAD choosing the steps, 9 runs (144 to 148 atoms): 114 to 843 s each on 16 vCPUs (AMD EPYC, Intel Xeon).", "r²SCAN+rVV10 single point in our DFT code, with a search for lower electronic states, 12 runs (144 to 146 atoms): 341 to 1,743 s each on 16 vCPUs (AMD EPYC, AMD EPYC 9755, Intel Xeon, Intel Xeon 6975P-C).", "search for the step's paths with the learned potential PET-MAD and D3(BJ) (146 atoms): 816 s on 16 vCPUs (AMD EPYC).", "r²SCAN+rVV10 search for saddles and their ends in our DFT code, with the learned potential PET-MAD choosing the steps (146 atoms): 2,349 s on 16 vCPUs (AMD EPYC).", "r²SCAN+rVV10 relaxation of a molecule in our DFT code, with the learned potential PET-MAD choosing the steps (2 atoms): 18 s on 8 vCPUs (AMD EPYC).", "r²SCAN+rVV10 single point of a molecule in our DFT code, with a search for lower electronic states (2 atoms): 16 s on 8 vCPUs (AMD EPYC 9755).", "rev-vdW-DF2 single point of a molecule in our DFT code, with a search for lower electronic states (2 atoms): 14 s on 8 vCPUs (Intel Xeon).", "RPBE single point of a molecule in our DFT code, with a search for lower electronic states (2 atoms): 14 s on 8 vCPUs (Intel Xeon).", "HSE06-D3(BJ) single point of a molecule in our DFT code, with a search for lower electronic states (2 atoms): 14 s on 8 vCPUs (Intel Xeon).", "rev-vdW-DF2 single point in our DFT code, with a search for lower electronic states (146 atoms): 223 s on 16 vCPUs (AMD EPYC).", "RPBE single point in our DFT code, with a search for lower electronic states (146 atoms): 182 s on 16 vCPUs (AMD EPYC).", "HSE06-D3(BJ) single point in our DFT code, with a search for lower electronic states (146 atoms): 47 s on one H100.", "rev-vdW-DF2 single points on 3 structures in our DFT code, with a search for lower electronic states (146 atoms): 511 s on 16 vCPUs (AMD EPYC).", "RPBE single points on 3 structures in our DFT code, with a search for lower electronic states (146 atoms): 620 s on 16 vCPUs (AMD EPYC).", "HSE06-D3(BJ) single points on 3 structures in our DFT code, with a search for lower electronic states (146 atoms): 124 s on one H100.", "r²SCAN+rVV10 force constants by finite differences in our DFT code, 4 runs (144 to 146 atoms): 1,522 to 3,720 s each on 16 vCPUs (AMD EPYC, Intel Xeon).", "r²SCAN+rVV10 force constants by finite differences in our DFT code (2 atoms): 55 s on 8 vCPUs (Intel Xeon)."]}